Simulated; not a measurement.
{"formula": "La2In3Ge2", "space_group": "C2/m", "property": "electric field gradients and quadrupole couplings", "method": {"name": "r²SCAN", "program": "dft", "known_error": "In our tests on 74 crystals, 83 quadrupole couplings of various elements lay typically 10% from the measured ones, and within 25% four times in five, though small ones can be far off."}, "notes": ["The gradients are for atoms at rest. Vzz is the tensor's principal value of largest size. A coupling is the size of eQVzz/h, for the isotope's tabulated quadrupole moment Q (Stone, IAEA, INDC(NDS)-0833, 2021). A site's number counts its element's sites in the structure's order.", "Spin–orbit coupling is left out, which can move the gradients at and beside In. In our tests it moved some heavy elements' by next to nothing, and Bi's in Bi₂Se₃ by over half."], "caution": "Some of these results are doubtful; see the notes after them.", "structure": {"cell": {"a": 11.193, "b": 4.484, "c": 7.28, "beta": 100.78}, "sites": [["La", "4i", 0.3795, 0, 0.6747], ["In", "2a", 0, 0, 0], ["In", "4i", 0.3059, 0, 0.1387], ["Ge", "4i", 0.0935, 0, 0.6222]], "relaxed_in": "r²SCAN", "starting_structure": "a calculated one from the Alexandria database"}, "values": {"sites": {"La": {"Vzz_1e21_V_per_m2": 3.02, "asymmetry": 0.17, "isotope": "139La", "quadrupole_coupling_size_MHz": 15.0, "highest_NQR_line_MHz": 3.21}, "In1": {"Vzz_1e21_V_per_m2": 9.98, "asymmetry": 0.25, "Vzz_axis": "at 43° to its shortest bond (to Ge)", "isotope": "115In", "quadrupole_coupling_size_MHz": 186, "highest_NQR_line_MHz": 30.9}, "In2": {"Vzz_1e21_V_per_m2": -7.26, "asymmetry": 0.23, "Vzz_axis": "at 85° to its shortest bond (to Ge)", "isotope": "115In", "quadrupole_coupling_size_MHz": 136, "highest_NQR_line_MHz": 22.5}, "Ge": {"Vzz_1e21_V_per_m2": 6.65, "asymmetry": 0.7, "isotope": "73Ge", "quadrupole_coupling_size_MHz": 31.5, "highest_NQR_line_MHz": 5.04}}}, "ground_state": {"method": "r²SCAN", "program": "dft", "energy_above_hull_meV_per_atom": 20, "magnetic_order": "none"}, "notes_on_the_results": {"notes": ["By Löwdin's projections, In1's p orbital along the axis of Vzz holds 0.50 electrons, and the two across it 0.66 each on average; In2's p orbital along the axis of Vzz holds 0.74 electrons, and the two across it 0.60 each on average. These counts move charge from anions to cations, so they compare only between sites with like neighbours, and to about 0.03 electron. In our tests an imbalance of under 0.2 electron followed the gradient poorly.", "At La and Ge, a coarser mesh of k-points may change the gradient by up to a quarter, or by 0.04 × 10²¹ V/m² where it is small."]}, "run_times": {"this_property": ["r²SCAN single point with electric field gradients, 2 runs (7 atoms): 17 s (1,296 k-points) and 32 s (2,400 k-points) on 16 vCPUs (AMD EPYC).", "r²SCAN single point (7 atoms, 576 k-points): 12 s on 16 vCPUs (AMD EPYC).", "Together these used 16 vCPU-minutes."]}}